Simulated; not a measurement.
{"formula": "LaAsS", "space_group": "Pnma", "property": "surface energy and work function", "of": {"face": "(0 0 1)", "termination": "LaS, with As at 0.29 Å beneath it as cut"}, "method": {"name": "r²SCAN on a slab", "program": "dft", "known_error": "In our r²SCAN tests, work functions were 0.2 eV too low on average and up to 0.7 (37 faces of 16 crystals), and five elements' mean surface energies within 21% of measurement; compounds' are untested."}, "notes": ["The surface stress is rough: in our test on one face of a metal, it went from 0.8 to 1.9 N/m with the mesh and the thickness.", "The cut isn't flat, but goes round some atoms.", "The cut breaks 11.3 La–S (2.93 to 2.94 Å) and 5.7 La–As (3.36 Å) bonds per nm², for the two new faces together.", "The slab is bare and stoichiometric. A learned potential (PET-OMat) chose its cut and starting positions, from which r²SCAN relaxed it, with its middle held. A reconstruction may have been missed, and no other thickness was tried."], "caution": "The crystal's structure or ground state is in some doubt; see the notes after the results.", "values": {"surface_energy_J_per_m2": 1.03, "work_function_eV": 4.02, "tensile_surface_stress_averaged_over_directions_N_per_m": 0.8, "outer_atoms_move_out_from_slab_middle_A": {"S": -0.04, "La": -0.2}}, "structure": {"cell": {"a": 17.784, "b": 3.975, "c": 4.083}, "sites": [["La", "4c", 0.1464, 0.25, 0.2305], ["As", "4c", 0.0025, 0.25, 0.6965], ["S", "4c", 0.3142, 0.25, 0.2335]], "relaxed_in": "r²SCAN", "starting_structure": "a calculated one from the Materials Project", "slab": {"atoms": 36, "thickness_A": 12.2, "surface_cell": {"a": 3.97, "b": 17.78, "gamma": 90.0}}}, "ground_state": {"method": "r²SCAN", "program": "dft", "energy_above_hull_meV_per_atom": 0, "magnetic_order": "none"}, "notes_on_the_results": {"notes": ["The remaining notes are on the crystal's structure and ground state.", "Learned potentials relaxed some other structures of this formula and put them higher, and DFT didn't calculate them, so one may still be lower.", "The ground state's bands, in r²SCAN, touch or overlap only slightly, and that functional can close a real gap."]}, "run_times": {"this_property": ["The learned potential PET-OMat, first guess at the structure, which DFT may not use (12 atoms): 10 s on 4 vCPUs (AMD EPYC).", "The learned potential PET-OMat, screening and relaxations of candidate slabs, 3 runs (at most 128 atoms): from 40 s (1 face) to 3.1 min (12 faces) on 16 vCPUs, summing to 4.7 min.", "r²SCAN relaxation in a fixed cell, 3 runs (cell with vacuum): from 25 s (12 atoms, 90 k-points, 5 steps) to 1.8 min (36 atoms, 30 k-points, 6 steps) on 16 vCPUs (AMD EPYC), summing to 3.5 min.", "r²SCAN single point, 6 runs: from 23 s (12 atoms, 784 k-points) to 2.0 min (36 atoms, 56 k-points, cell with vacuum) on 16 vCPUs (AMD EPYC), summing to 4.6 min.", "r²SCAN single point with band energies, 2 runs (cell with vacuum): 46 s (12 atoms, 196 k-points, bands at 39 k-points) and 56 s (36 atoms, 42 k-points, bands at 15 k-points) on 16 vCPUs (AMD EPYC).", "Together these used 3.9 vCPU-hours.", "These runs were for 3 cuts of its faces together."]}}